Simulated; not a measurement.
{"formula": "Sc2TeO6", "space_group": "P4_2/mnm", "property": "point defect", "of": {"defect": "Te on Sc's site"}, "method": {"name": "HSE06 supercell at one k-point, with the atoms held where r²SCAN left them after a search in PBEsol, and corrected for its size", "program": "VASP 6.6.1, with our DFT code for the band gap and the permittivities, and pydefect 0.10.1 for the correction"}, "notes": ["Charges from +3 to +1 were calculated, in a supercell of 72 atoms whose images lie 9.5 Å apart. There, at one mean-value k-point, away from Γ, VASP relaxed eleven defect structures with PBEsol, and then, with r²SCAN, the best at each charge that the defect held. A relaxation stops, often at its first step in the second functional, once it is predicted to gain under 4 meV more in the first or 8 meV in the second, and that gain is counted. One that runs out of steps may have up to 50 meV left. The size correction (after Kumagai and Oba) uses a static permittivity of 14.7 to 15.6 by axis.", "VASP then ran HSE06 on three of the defect's structures and on the perfect cell, with the atoms held. Those are the states that were stable in r²SCAN or might become so, and the hybrid hasn't tested any other charge. The valence-band top is the perfect cell's highest level, moved by r²SCAN's step from its k-point to the true top, and the gap of 4.3 eV is HSE06's by our DFT code. These values leave out spin–orbit coupling, which hardly changes the ground state's gap.", "Only the nearest neighbours are listed, so longer bonds may be left out.", "The remaining notes are on the crystal's structure and ground state.", "The gap in r²SCAN is typically 20 to 30% too narrow, by our tests."], "caution": "Some of these results are doubtful; see the notes after them.", "values": {"host_band_gap_eV": 4.35, "stable_charges": null, "transition_levels": [{"charges": "+3/+1", "above_valence_band_eV": 1.68, "below_conduction_band_eV": 2.66}, {"charges": "+1/0", "above_valence_band_eV": null, "below_conduction_band_eV": null}]}, "structure": {"cell": {"a": 4.739, "c": 9.46}, "sites": [["Sc", "4e", 0, 0, 0.3351], ["Te", "2a", 0, 0, 0], ["O", "4f", 0.2889, 0.2889, 0], ["O", "8j", 0.3117, 0.3117, 0.3463]], "relaxed_in": "r²SCAN", "starting_structure": "a calculated one from the Alexandria database"}, "ground_state": {"method": "r²SCAN", "program": "our DFT code", "energy_above_hull_meV_per_atom": 11, "magnetic_order": "none"}, "notes_on_the_results": {"notes": ["The study in r²SCAN has these doubts. No charge more negative than +1 was calculated. The defect may rearrange again to take more carriers, so which of those are stable isn't known. The hybrid ran only on its structures, so a level beside a charge of 0 isn't settled here either.", "As the Fermi level rises through the gap, the defect's charge seems to go from +3 to +1, then 0. (+3/+1) lies 1.68 eV above the valence-band top and 2.66 eV below the conduction-band bottom. It takes more than one electron at once (negative U), and there the charge +2 lies 0.25 eV higher. (+1/0) isn't settled: at a charge of 0, its electron might trap itself in so polar a crystal, and no distortion that would trap it was calculated. It isn't known whether the defect can turn negative.", "Counting from the valence-band top, the study from r²SCAN's energies, in the same gap, has (+3/+1) at 1.77 eV; (+1/0) not settled. Not all of that study's levels are settled.", "At a charge of +3, it has 6 O at 1.93 to 1.96 Å, where Sc had 6 O at 2.09 to 2.13 Å. At a charge of +1, it has 6 O at 2.12 to 2.18 Å, where Sc had 6 O at 2.09 to 2.13 Å.", "HSE06 often makes so wide a gap too narrow, by a few tenths of an eV or, in the widest, by over 2 eV, so levels may lie further from one edge or both than is given, and one just inside the true gap may be missed.", "The remaining notes are on the crystal's structure and ground state.", "The crystal lies 11 meV per atom above another structure of this formula, one from the Materials Project in space group P321."], "on_the_method": {"known_error": "This sort of defect wasn't checked systematically, but donors' levels deeper than 0.1 eV were 0.3 eV from measured ones on average, and anion vacancies' 0.5 eV."}}, "run_times": {"this_property": ["Our DFT code, r²SCAN single point (18 atoms, 75 k-points): 12 s on 4 vCPUs (Intel Xeon).", "Our DFT code, HSE06 single point with band energies (18 atoms, 32 k-points, bands at 1 k-point): 21 s on 16 vCPUs (AMD EPYC).", "Our DFT code, r²SCAN single point with band energies (18 atoms, 108 k-points, bands at 4 k-points): 21 s on 4 vCPUs (Intel Xeon).", "Our DFT code, r²SCAN DFPT Γ-point phonons, permittivity and Born charges with their ground state (18 atoms, 75 k-points, further k-points of its own for the field's response): 21 s on 16 vCPUs (AMD EPYC).", "pydefect, finite-size charge corrections, 17 runs: 2 to 3 s each on 4 vCPUs (AMD EPYC), summing to 39 s.", "Its runs, timed or not, include those on the perfect crystal, and the semilocal search for the defect's structures."]}}